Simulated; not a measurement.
{"formula": "Y4RuPd", "space_group": "C2/c", "property": "relaxed structure and formation energy", "method": {"name": "r²SCAN", "program": "dft", "known_error": "On alloys and other crystals with few anions or none in our tests, it missed measured formation enthalpies by 0.05 eV per atom and volumes by 1.5% on average. Its competing phases and elements may have used any of our builds. Put on one zero, their energies agreed within 0.13 meV per atom in nine of ten, but about one magnetic run in fifty ended in another state."}, "notes": ["A learned potential took the relaxation's first steps, and DFT finished it. No distortion of lower symmetry was looked for, except any that an order of spins or orbitals brings, so the crystal may be unstable against one.", "The hull is built from a list of measured and predicted phases of these elements, in the same method. Most of those were relaxed by a learned potential and then loosely by DFT, which in a few left the potential's cell as it was.", "In our tests the cohesive energies of 22 transition metals missed by 0.4 eV per atom on average, and a compound carries its elements' errors in proportion.", "The states at the Fermi level are averaged over about 0.1 eV.", "A label such as Y1 counts that element's sites, in the structure's order.", "The formation energy is relative to hcp Y (ferromagnetic in r²SCAN, unlike the real metal; the moments lower that metal by about 40 meV per Y atom), hcp Ru and fcc Pd (ferromagnetic in r²SCAN, unlike the real metal; the moments lower that metal by about 10 meV per Pd atom).", "Our list of phases has no other structure of this formula, so none was compared."], "caution": "Some of these results are doubtful; see the notes after them.", "structure": {"cell": {"a": 8.307, "b": 12.066, "c": 6.33, "beta": 103.98}, "sites": [["Y", "8f", 0.0977, 0.1741, 0.0315], ["Y", "8f", 0.1945, 0.4247, 0.4376], ["Ru", "4e", 0, 0.0016, 0.25], ["Pd", "4e", 0, 0.6275, 0.25]], "relaxed_in": "r²SCAN", "before_relaxation": {"source": "a calculated one from the Alexandria database", "space_group": "C2/c", "cell": {"a": 8.31, "b": 12.188, "c": 6.317, "beta": 104.15}, "sites": [["Y", "8f", 0.099, 0.1748, 0.0334], ["Y", "8f", 0.1958, 0.4245, 0.4327], ["Ru", "4e", 0, 0.0011, 0.25], ["Pd", "4e", 0, 0.6273, 0.25]]}}, "values": {"formation_energy_eV_per_atom": -0.472, "energy_above_hull_meV_per_atom": 31, "cohesive_energy_eV_per_atom": 4.95, "band_gap_eV": 0.0, "states_at_fermi_level_per_eV_per_atom": 0.76, "unenhanced_sommerfeld_coefficient_mJ_per_K2_per_mol_of_atoms": 1.8, "density_g_per_cm3": 6.08, "volume_Å3_per_atom": 25.65, "magnetic_order": "ferromagnetic", "kind_of_order_is_decided_in_this_method": false, "net_moment_μB_per_formula_unit": 0.27, "dimensions_of_bonding": 3, "is_polar": false, "nearest_neighbours_Å": {"Y–Ru": 2.73, "Y–Pd": 2.91}, "neighbours": {"Y1": "2 Ru at 2.73 and 2.76 Å, 2 Pd at 2.98 and 3.34 Å and 6 Y at 3.23 to 3.59 Å", "Y2": "2 Pd at 2.91 and 3.01 Å, 2 Ru at 2.95 and 3.19 Å and 6 Y at 3.45 to 3.65 Å", "Ru": "8 Y at 2.73 to 3.19 Å and 2 Ru at 3.17 Å", "Pd": "8 Y at 2.91 to 3.34 Å"}, "lowest_mixture_of_other_formulas": [{"formula": "Y3Ru", "space_group": "Pnma", "share_of_atoms": 0.667, "formation_energy_eV_per_atom": -0.293, "structure_is_from": "the Materials Project"}, {"formula": "YPd", "space_group": "Cmcm", "share_of_atoms": 0.333, "formation_energy_eV_per_atom": -0.921, "structure_is_from": "the Materials Project"}], "energy_above_that_mixture_meV_per_atom": 31}, "notes_on_the_results": {"notes": ["The magnetic order is undecided, since the lowest states are too close to rank with confidence. DFT often gives a metal weak moments that the real one lacks, so this one's may not be real."]}, "run_times": {"relaxation_and_ground_state": ["The learned potential PET-MAD, first guess at the structure, which DFT may not use (12 atoms): 18 s on 4 vCPUs (AMD EPYC).", "r²SCAN single point, 2 runs (12 atoms): 28 s (120 k-points, light settings) and 32 s (30 k-points, spin-polarised) on 4 vCPUs (Intel Xeon).", "r²SCAN single point, 10 runs (12 atoms): from 10 s (120 k-points, spin-polarised, light settings) to 83 s (288 k-points, spin-polarised) on 16 vCPUs, summing to 5.0 min.", "r²SCAN relaxation (12 atoms, 150 k-points, spin-polarised, 5 steps): 67 s on 16 vCPUs (Intel Xeon).", "r²SCAN single point with band energies (12 atoms, 288 k-points, bands at 212 k-points, spin-polarised): 1.7 min on 16 vCPUs (Intel Xeon).", "Together these used 2.1 vCPU-hours."]}}